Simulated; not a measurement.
{"formula": "Ca2Au4Zn5", "space_group": "Fmmm", "property": "orbital make-up of the electronic states", "method": {"name": "r²SCAN, with Löwdin's projections of the states", "program": "our DFT code", "known_error": "In our tests on 61 crystals, our DFT code and VASP agreed within 0.05 eV on a centre and 1 point on a share nine times in ten, but another choice of orbitals often changes a share by 10 to 60% of itself, and typically moves a centre by 0.1 eV, or by 0.3 for an early metal's d and 0.7 for a metal's p."}, "notes": ["Our DFT code projects the states on free atoms' orbitals, made orthogonal by Löwdin's method, and our own script averages over energy, so counts and shares are approximate.", "A shell's centre is the mean energy of the middle 80% of its filled states, over all its element's atoms, and its marks are the means around their 10% and 90% points. Its count includes its share of the bonds, so a formally empty shell has one too.", "In our tests against measurement (in arXiv:1505.05245 and arXiv:2007.11150), r²SCAN put the d states of Zn and Cd 1.6 to 3.2 eV too high.", "Energies are from the Fermi level, and states are counted down to −12 eV, or −17 for Zn 3d. A shell may have gaps between its marks, so its centre is a mean and needn't be a level. Weight in a distant band can pull a mark far out, and the centre too.", "Densities of states are of both spins, and are converged to about 5%, except beside narrow peaks and in dips. Those at the Fermi level are averaged over about 0.1 eV, so beside a steep edge they take in its tail.", "The empty d shell of Ca is projected on for the shares, and not for the counts.", "The d shell of Ca is wide enough to take in part of the neighbours' states, so its weight at the Fermi level can be too high.", "These states are calculated without spin–orbit coupling, which would split Au 5d."], "caution": "Some of these results are doubtful; see the notes after them.", "values": {"filled_shells": {"Au 5d": {"electrons_per_atom": 9.8, "centre_eV": -4.91, "lower_mark_eV": -6.4, "upper_mark_eV": -3.7}, "Zn 3d": {"electrons_per_atom": 10.0, "centre_eV": -7.59, "lower_mark_eV": -8.1, "upper_mark_eV": -6.8}}, "states_at_the_fermi_level_per_eV_per_atom": 0.47, "mean_states_per_eV_per_atom_in_ranges_from_the_fermi_level": {"−1.5 to 0 eV": 0.31, "−0.3 to 0 eV": 0.45, "0 to 0.3 eV": 0.4, "0 to 1.5 eV": 0.3}, "shares_at_the_fermi_level_percent": {"Ca 3d": 23, "Au 5d": 5, "Zn 3d": 1, "the rest": 72}, "states_at_the_fermi_level_per_eV_per_atom_of_its_element": {"Ca 3d": 0.58, "Au 5d": 0.06, "Zn 3d": 0.008}}, "structure": {"cell": {"a": 5.402, "b": 9.261, "c": 16.976}, "sites": [["Ca", "8i", 0, 0, 0.3619], ["Au", "16m", 0, 0.1611, 0.1284], ["Zn", "4a", 0, 0, 0], ["Zn", "8e", 0.25, 0.25, 0], ["Zn", "8f", 0.25, 0.25, 0.25]], "relaxed_in": "r²SCAN", "starting_structure": "a calculated one from the Alexandria database"}, "ground_state": {"method": "r²SCAN", "program": "our DFT code", "energy_above_hull_meV_per_atom": 23, "magnetic_order": "none"}, "notes_on_the_results": {"notes": ["Within 1.5 eV of the Fermi level the density of states, per eV and atom and averaged over about 0.1 eV, is highest (0.49) at −0.05 eV. It stays above half of that from −0.97 to +0.33 eV. Within 1.5 eV of the Fermi level it is lowest (0.17) at +0.50 eV.", "The rest of the states lies in shells that aren't named, such as most elements' outer s, or in no orbital, as between the atoms. At the Fermi level it is so large that the named shells are a poor description. Most metals' empty p shells aren't projected on, so their neighbours' counts and shares take in part of that weight."]}, "run_times": {"this_property": ["Our DFT code, r²SCAN single point with density of states, 2 runs (11 atoms, 8×8×8 k-mesh, 15×15×15 k-mesh for the density of states): 44 to 57 s each on 16 vCPUs (AMD EPYC).", "Of these, the runs added for the analysis of the shells (methods run: r²SCAN) used 15 vCPU-minutes.", "Of these, the runs added for the analysis of the Fermi level (methods run: r²SCAN) used 12 vCPU-minutes.", "A calculation may also rest on runs that weren't added for it."]}}